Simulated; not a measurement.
{"formula": "La2InSn9", "space_group": "P4/mmm", "property": "plasma frequency and Fermi velocity", "method": {"name": "r²SCAN", "program": "The DFT code and BoltzTraP2 26.3.1", "known_error": "In our tests on 28 metals, its plasma frequencies missed the measured ones by 13% in the median and were mostly too high, most of all in the magnets Fe and FeSn, at 1.7 and 2.6 times the measured."}, "notes": ["BoltzTraP2 interpolated the bands from 2835 irreducible k-points. The sums over the Fermi surface are at 300 K, without spin–orbit coupling. The plasma frequency is Drude's, unscreened. All electrons are taken to have one mean free path λ, which isn't calculated. Correlations that make electrons heavier are left out.", "The remaining notes are on the crystal's structure and ground state.", "r²SCAN puts grey tin, the reference for Sn, about 0.1 eV per atom too far below white tin, the metal (against the real difference in Mehl et al., arXiv:2010.07168). So a metal's formation energy can be about 0.1 eV too high for each Sn atom, as our fit to measured intermetallics also finds, with a wide scatter. That changes its energy above the hull only where elemental Sn is a competing phase."], "structure": {"cell": {"a": 4.763, "c": 14.566}, "sites": [["La", "2g", 0, 0, 0.3387], ["In", "1a", 0, 0, 0], ["Sn", "1c", 0.5, 0.5, 0], ["Sn", "2e", 0, 0.5, 0.5], ["Sn", "2h", 0.5, 0.5, 0.3302], ["Sn", "4i", 0, 0.5, 0.1622]], "relaxed_in": "r²SCAN", "starting_structure": "a calculated one from the Alexandria database"}, "values": {"plasma_frequency_eV": 4.36, "rms_fermi_velocity_1e5_m_per_s": 7.01, "resistivity_times_mean_free_path_1e-16_ohm_m2": 19.9, "lowest_plasma_frequency_eV": 4.3, "highest_plasma_frequency_eV": 4.39, "resistivity_times_mean_free_path_along_best_axis_1e-16_ohm_m2": 19.6, "resistivity_times_mean_free_path_along_worst_axis_1e-16_ohm_m2": 20.0}, "ground_state": {"method": "r²SCAN", "program": "dft", "energy_above_hull_meV_per_atom": 92, "magnetic_order": "none"}, "notes_on_the_results": {"notes": ["The plasma frequency is 4.39 eV in the ab plane and 4.30 along c, with a root mean square of 4.36. On their own k-mesh, these sums have 0.41 states per eV and atom at the Fermi level.", "The resistivity times λ is 20.0 × 10⁻¹⁶ Ω m² in the ab plane and 19.6 along c, with a harmonic mean of 19.9."]}, "run_times": {"this_property": ["r²SCAN single point with band energies (12 atoms, 128 k-points, bands at 40 k-points): 18 s on 4 vCPUs (AMD EPYC).", "r²SCAN single point with band energies, 11 runs (12 atoms, 128 k-points): from 10 s (bands at 72 k-points) to 2.4 min (bands at 1,418 k-points) on 16 vCPUs, summing to 6.8 min.", "BoltzTraP2, band interpolation and Boltzmann transport, 6 runs (12 atoms): from 3 s (6 bands, 40 irreducible k-points) to 73 s (7 bands, 2,835 irreducible k-points) on 4 vCPUs (AMD EPYC), summing to 1.7 min.", "Together these used 2.0 vCPU-hours."]}}